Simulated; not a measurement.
{"formula": "WSe2", "space_group": "P6_3/mmc", "property": "phonon-limited carrier mobility", "of": {"carriers": "holes"}, "method": {"name": "Iterated Boltzmann equation with all phonons and electron–phonon matrix elements in PBEsol at the structure given, dipoles and quadrupoles included, on bands that our own script fitted to HSE06's, with spin–orbit coupling in the bands but not in the permittivities", "program": "ABINIT 10.8.3, and our DFT code for HSE06's bands", "known_error": "It leaves out defects, dopants and two-phonon scattering, and in our tests on ten mobilities it gave 0.7 to 3.2 times the measured value, and typically 1.7 times."}, "notes": ["The conductivity mass is the harmonic mean over three axes.", "Values without an axis are means over directions.", "The phonon that bends the layers is hard to interpolate, and our own script may have corrected it, which moved that phonon by 15 to 27% in two tests.", "The acoustic phonons' share is that of the resistivity's mean over directions, on the coarser mesh of wavevectors.", "The remaining notes are on the crystal's structure and ground state.", "The gap in r²SCAN+rVV10 is typically 20 to 30% too narrow, by our tests."], "caution": "Some of these results are doubtful; see the notes after them.", "values": {"drift_mobility_300K_cm2_per_V_s": 390, "drift_mobility_by_axis_300K_cm2_per_V_s": {"a": 470, "c": 210}, "weighted_mobility_300K_cm2_per_V_s": 290, "diffusion_coefficient_300K_cm2_per_s": 10, "momentum_relaxation_time_300K_fs": 150, "acoustic_branches_share_of_resistance_to_nearest_5_percent": 30, "conductivity_mass_300K_in_electron_masses": 0.7, "conductivity_mass_by_axis_300K_in_electron_masses": {"a": 0.6, "c": 1.1}, "density_of_states_mass_of_all_valleys_300K_in_electron_masses": 0.83, "effective_density_of_states_300K_1e19_per_cm3": 1.9, "modelled_seebeck_coefficient_at_1e18_per_cm3_300K_microvolt_per_K": 440, "modelled_highest_power_factor_300K_microwatt_per_cm_K2": 43, "electronic_permittivity": 11.0, "static_permittivity": 11.2}, "structure": {"cell": {"a": 3.3, "c": 13.149}, "sites": [["W", "2c", "1/3", "2/3", 0.25], ["Se", "4f", "1/3", "2/3", 0.6233]], "relaxed_in": "r²SCAN+rVV10", "starting_structure": "a measured one from the Crystallography Open Database"}, "ground_state": {"method": "r²SCAN+rVV10", "program": "our DFT code", "energy_above_hull_meV_per_atom": 0, "magnetic_order": "none"}, "notes_on_the_results": {"notes": ["Of the holes, 83% lie in one valley at Γ and 17% in two valleys at K (57 meV further from the gap). HSE06 can misplace one valley against another by 0.1 eV, which could change the mobility severalfold.", "The permittivities are PBEsol's, with its gap widened by 0.51 eV, as much as HSE06 widens it between PBEsol's edges. The atoms' motion adds next to nothing to the permittivity, so the optical phonons set up almost no electric field.", "The Seebeck coefficient and the power factor are from a model with these carriers alone, in which the conductivity is a power of the energy, fitted to the Boltzmann equation's solution. The power factor is the highest within the doping that the model covers, at about 3 × 10¹⁹ per cm³. The model leaves out scattering by dopants, screening by their carriers, and phonon drag. It also takes all the valleys as one band. Where some lie a little further from the gap, as here, that can leave the power factor too low, by as much as half. In our tests on 19 samples of seven crystals, within the doping that it covers, the model gave 0.3 to 1.4 times the measured Seebeck coefficients, and typically 0.8 times. It gave 1.2 to 6 times four measured power factors.", "With PBEsol's own bands (conductivity mass 0.87 mₑ) and electronic permittivity (12.3), the mobility would be about 0.79 times as high. With a third as many wavevectors for the carriers, the mobility is 8% higher, so a finer mesh would probably lower it further. That is for the mean. The coarser mesh gives 510 in the basal plane and 240 along c.", "The mobility across the layers, which are taken as perfectly stacked, may be far too high. In the one crystal that we tested, the electrons' came out at five to seven times the measured one."]}, "run_times": {"this_property": ["ABINIT, PBEsol search for band valleys with its ground state (6 atoms, bands with spin–orbit coupling): 5.0 min on 32 vCPUs (Intel Xeon).", "ABINIT, PBEsol DFPT electron–phonon coupling with its ground state and iterative Boltzmann mobilities (6 atoms, 50-point q-mesh, k-meshes up to 62×62×8 near the band edge, bands with spin–orbit coupling): 33 min on 60 vCPUs (Intel Xeon)."]}}